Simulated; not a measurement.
{"formula": "SrAg2CuCl6", "space_group": "P1", "property": "band gap", "method": {"name": "HSE06, without phonons or spin–orbit coupling", "program": "dft", "known_error": "In our tests on 44 magnetic insulators of 3d metals, HSE06 missed the measured gap, mostly an edge of absorption, by 0.7 eV on average, and was usually too wide."}, "notes": ["Whether the gap is direct is judged in the zone of the magnetic cell, which is twice as large as the crystal's primitive cell and folds its bands.", "The remaining notes are on the crystal's structure and ground state.", "r²SCAN binds monovalent Cu in halides too weakly against divalent Cu and the metal, by 0.3 to 0.5 eV for each Cu atom in our tests against measurement. So it makes the real CuCl, CuBr and CuI unstable, and halides with less Cu too stable.", "r²SCAN+rVV10 can choose the wrong magnetic order, or give one to a crystal that really has none."], "values": {"band_gap_eV": 1.84, "gap_type": "direct", "least_direct_gap_eV": 1.84, "sizes_of_the_largest_moments_within_atomic_spheres_μB": {"Cu": 0.68}}, "structure": {"cell": {"a": 6.675, "b": 6.625, "c": 6.908, "alpha": 116.06, "beta": 90.53, "gamma": 115.12}, "sites": [["Ag", "1a", 0, 0, 0], ["Ag", "1a", 0.5017, 0.9868, 0.5261], ["Sr", "1a", 0.7977, 0.568, 0.394], ["Cu", "1a", 0.3087, 0.585, 0.9131], ["Cl", "1a", 0.1002, 0.7494, 0.145], ["Cl", "1a", 0.2181, 0.7203, 0.6836], ["Cl", "1a", 0.3746, 0.4479, 0.1516], ["Cl", "1a", 0.529, 0.4404, 0.6951], ["Cl", "1a", 0.6758, 0.0444, 0.1815], ["Cl", "1a", 0.9127, 0.0899, 0.6844]], "relaxed_in": "r²SCAN+rVV10", "starting_structure": "a calculated one from the Alexandria database"}, "ground_state": {"method": "r²SCAN+rVV10", "program": "dft", "energy_above_hull_meV_per_atom": 77, "band_gap_eV": 0.49, "magnetic_order": "antiferromagnetic"}, "run_times": {"this_property": ["HSE06 single point with band energies (20 atoms, 18 k-points, bands at 10 k-points, spin-polarised): 1.7 min on 16 vCPUs (AMD EPYC)."]}}